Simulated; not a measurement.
{"formula": "CdSnP2", "space_group": "I-42d", "property": "the electronic and static permittivities, Born charges and optical vibrations at Γ", "method": {"name": "the dielectric response, starting from the crystal as relaxed in LDA", "program": "our DFT code", "run_in": "LDA", "as_run": ["Our DFT code calculated the response to a field and the vibrations at Γ by perturbation theory in LDA, for the relaxed crystal. The k-mesh may be coarse for the vibrations. It wasn't refined further, since a small error in their forces would change the static permittivity by under 4%."], "by_quantity": ["birefringence: LDA, of the electrons alone, at long wavelengths; in size", "refractive index: LDA, of the electrons alone, at long wavelengths"], "in_general": "Perturbation theory gives the electronic permittivity and, except in most magnets, the Born charges. Where it can't take the ground state's functional, another stands in. Harmonic vibrations give the ions' part. Against measurements, r²SCAN's electronic permittivity was typically 5% off (HSE06's 2%), at worst 31% high or 66% low, and the top frequency 3%. Across 120 crystals, r²SCAN's static permittivity was typically 4% off below 20, and 21% above. Our DFT code gives the electrons' response and force constants. A repeat uses VASP. Our own scripts take slopes where runs give only forces or Berry phases, impose symmetry and sum rules, find the modes, and apply Gonze and Lee's formulas.", "caveats": ["In our tests r²SCAN's ε∞ was 7% above measurement in GaAs, but 29% in Cu₂O, whose band edge has d states."]}, "notes": ["Our DFT code calculated the response to a field and the vibrations at Γ by perturbation theory in LDA, for the relaxed crystal. The k-mesh may be coarse for the vibrations. It wasn't refined further, since a small error in their forces would change the static permittivity by under 4%."], "caution": "Some of these results are doubtful; see the notes after them.", "values": {"electronic_permittivity": 13.49, "static_permittivity": 15.9, "refractive_index": 3.673, "birefringence": 0.081, "lowest_optical_vibration_at_Γ_in_cm⁻¹": 58, "highest_vibration_at_Γ_without_the_longitudinal_shift_in_cm⁻¹": 346, "highest_vibration_at_Γ_with_the_longitudinal_shift_in_cm⁻¹": 353}, "structure": {"cell": {"a": 5.828, "c": 11.478}, "sites": [["Cd", "4a", 0, 0, 0], ["Sn", "4b", 0, 0, 0.5], ["P", "8d", 0.2523, 0.25, 0.125]], "relaxed_in": "LDA", "starting_structure": "a calculated one from the Materials Project"}, "notes_on_the_results": {"notes": ["Electronic permittivity ε∞, with the ions held: 13.29 in the plane of a and b and 13.89 along c, with a mean of 13.49. Well below the gap and above the vibrations, the mean gives a refractive index of 3.673, and the birefringence is 0.081, with the higher index for a field along c. In LDA, whose gaps are usually too narrow, the least direct gap is only 0.35 eV, so the index and the figures that follow from it may be too large. In our tests r²SCAN's ε∞ was 7% above measurement in GaAs, but 29% in Cu₂O, whose band edge has d states.", "Born charges in e, as means over directions: Cd +1.91, Sn +2.60, P −2.25 (principal values −2.54, −2.12 and −2.09).", "Static permittivity, with the ions free and the cell held: 15.7 in the plane of a and b and 16.3 along c, with a mean of 15.9. Of the 2.40 that the ions add to the mean, 0.68 comes from the vibration at 286 cm⁻¹ (kinetic energy 81% P and 13% Cd), 0.67 from that at 313 cm⁻¹ (80% P and 16% Sn) and 0.66 from that at 289 cm⁻¹ (84% P and 13% Cd). The polar vibrations' mean frequency, weighted by what each adds and taken over inverse squares, is 300 cm⁻¹. That leaves out those under 286 cm⁻¹, which together add only 0.09.", "Optical vibrations at Γ, without the longitudinal shift, in cm⁻¹: 58* (×2), 75*, 78, 93* (×2), 148* (×2), 173, 286*, 289* (×2), 292, 299, 313* (×2), 324, 333* (×2), 338, 346*. Those marked * are infrared-active. The lowest one's kinetic energy is 68% Cd, 18% Sn and 14% P, and the highest one's 88% P and 12% Sn. With the field that a long polar wave brings, the highest frequency in any direction is 353 cm⁻¹."], "on_the_method": {"caveats": ["In LDA, whose gaps are usually too narrow, the least direct gap is only 0.35 eV, so the index and the figures that follow from it may be too large."]}}, "run_times": {"this_calculation": ["Our DFT code, LDA DFPT Γ-point phonons, permittivity and Born charges with their ground state (8 atoms, 200 k-points, 6,240-point non-uniform k-mesh for the field's response in a reduced basis): 11 min on 32 vCPUs (AMD EPYC).", "Our DFT code, LDA DFPT permittivity and Born charges with their ground state (8 atoms, 800 k-points, 12,960-point non-uniform k-mesh for the field's response in a reduced basis): 35 min on 32 vCPUs (AMD EPYC).", "Together these used 24 vCPU-hours."]}}